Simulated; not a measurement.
{"formula": "Sc2MgRh5B2", "space_group": "P4/mbm", "property": "orbital make-up of the electronic states", "method": {"name": "r²SCAN, with Löwdin's projections of the states", "program": "our DFT code", "known_error": "In our tests on 61 crystals, our DFT code and VASP agreed within 0.05 eV on a centre and 1 point on a share nine times in ten, but another choice of orbitals often changes a share by 10 to 60% of itself, and typically moves a centre by 0.1 eV, or by 0.3 for an early metal's d and 0.7 for a metal's p."}, "notes": ["Our DFT code projects the states on free atoms' orbitals, made orthogonal by Löwdin's method, and our own script averages over energy, so counts and shares are approximate.", "A shell's centre is the mean energy of the middle 80% of its filled states, over all its element's atoms, and its marks are the means around their 10% and 90% points. Its count includes its share of the bonds, so a formally empty shell has one too.", "Energies are from the Fermi level, and states are counted down to −12 eV, or −17 for Sc 3d and B 2p. A shell may have gaps between its marks, so its centre is a mean and needn't be a level. Weight in a distant band can pull a mark far out, and the centre too.", "Densities of states are of both spins, and are converged to about 5%, except beside narrow peaks and in dips. Those at the Fermi level are averaged over about 0.1 eV, so beside a steep edge they take in its tail.", "The rest of the states lies in shells that aren't named, such as most elements' outer s, or in no orbital, as between the atoms. Most metals' empty p shells aren't projected on, so their neighbours' counts and shares take in part of that weight.", "The d shell of Sc is wide enough to take in part of the neighbours' states, so its weight in the filled states and at the Fermi level can be too high."], "structure": {"cell": {"a": 9.391, "c": 3.039}, "sites": [["Sc", "4g", 0.1761, 0.6761, 0], ["Mg", "2a", 0, 0, 0], ["Rh", "2c", 0, 0.5, 0.5], ["Rh", "8j", 0.0706, 0.221, 0.5], ["B", "4g", 0.3752, 0.8752, 0]], "relaxed_in": "r²SCAN", "starting_structure": "a calculated one from the Alexandria database"}, "values": {"filled_shells": {"Sc 3d": {"electrons_per_atom": 1.7, "centre_eV": -2.6, "lower_mark_eV": -5.4, "upper_mark_eV": -0.4}, "Rh 4d": {"electrons_per_atom": 8.3, "centre_eV": -2.95, "lower_mark_eV": -5.3, "upper_mark_eV": -1.3}, "B 2p": {"electrons_per_atom": 2.5, "centre_eV": -4.41, "lower_mark_eV": -6.1, "upper_mark_eV": -1.2}}, "states_at_the_fermi_level_per_eV_per_atom": 0.39, "mean_states_per_eV_per_atom_in_ranges_from_the_fermi_level": {"−1.5 to 0 eV": 0.58, "−0.3 to 0 eV": 0.38, "0 to 0.3 eV": 0.34, "0 to 1.5 eV": 0.39}, "shares_at_the_fermi_level_percent": {"Rh 4d": 45, "Sc 3d": 24, "B 2p": 11, "the rest": 20}, "states_at_the_fermi_level_per_eV_per_atom_of_its_element": {"Sc 3d": 0.48, "Rh 4d": 0.35, "B 2p": 0.21}}, "ground_state": {"method": "r²SCAN", "program": "our DFT code", "energy_above_hull_meV_per_atom": 0, "magnetic_order": "none"}, "notes_on_the_results": {"notes": ["Within 1.5 eV of the Fermi level the density of states, per eV and atom and averaged over about 0.1 eV, is highest (1.43) at the lower end of that range. Within 1.5 eV of the Fermi level it is lowest (0.17) at +0.50 eV."]}, "run_times": {"this_property": ["Our DFT code, r²SCAN single point with density of states (20 atoms, 192 k-points, 1,078-point k-mesh for the density of states): 56 s on 16 vCPUs (Intel Xeon)."]}}